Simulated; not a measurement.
{"formula": "BaSrHf2O6", "space_group": "I-42m", "property": "Seebeck coefficient against doping and temperature", "of": {"carriers": "holes"}, "method": {"name": "Boltzmann equation at a constant relaxation time, on r²SCAN's bands with spin–orbit coupling", "program": "The DFT code and BoltzTraP2 26.3.1", "known_error": "In our only tests with gaps over 1 eV in r²SCAN, on three oxides and TiCoSb, whose gaps reach 2.2 eV, it fell short of all 14 measured coefficients, typically by a third."}, "notes": ["BoltzTraP2 interpolated the bands from 130 k-points that symmetry leaves distinct, and misses further points near the edges by about 1 meV.", "Each mass is that of one parabolic band with as many holes and the same conductivity or Seebeck coefficient.", "The values without an axis are for grains of all orientations side by side.", "While one sign of carrier conducts, the coefficient depends on how the relaxation time changes with energy, and not on its length. The second set of values has scattering in proportion to the density of states, which in doped crystals missed measurements by more, nearly always falling short, and sometimes had the wrong sign.", "Doping only moves the Fermi level in the static crystal's bands, which is crude at 10²¹ per cm³. Phonon drag and polarons are left out, and whether the crystal can be so doped or so heated isn't calculated.", "The remaining notes are on the crystal's structure and ground state.", "The gap in r²SCAN is typically 20 to 30% too narrow, by our tests."], "caution": "Some of these results are doubtful; see the notes after them.", "structure": {"cell": {"a": 5.824, "c": 8.34}, "sites": [["Ba", "2a", 0, 0, 0], ["Sr", "2b", 0, 0, 0.5], ["Hf", "4d", 0, 0.5, 0.25], ["O", "4c", 0, 0.5, 0], ["O", "8i", 0.212, 0.212, 0.2595]], "relaxed_in": "r²SCAN", "starting_structure": "a calculated one from the Alexandria database"}, "values": {"net_doping_per_cm3": [1e+18, 1e+19, 1e+20, 1e+21], "seebeck_coefficient_microvolt_per_K": {"300 K": [752, 554, 357, 166], "600 K": [826, 627, 429, 233], "900 K": [866, 668, 469, 272]}, "seebeck_coefficient_with_scattering_by_density_of_states_microvolt_per_K": {"300 K": [707, 509, 314, 134], "600 K": [788, 589, 391, 198], "900 K": [831, 632, 434, 238]}, "seebeck_coefficient_by_axis_microvolt_per_K": {"a": {"300 K": [754, 556, 358, 172], "600 K": [837, 639, 441, 246], "900 K": [878, 680, 481, 284]}, "c": {"300 K": [751, 553, 355, 161], "600 K": [813, 614, 416, 219], "900 K": [850, 652, 453, 256]}}, "conductivity_over_relaxation_time_1e18_per_ohm_m_s": {"300 K": [0.012, 0.12, 1.2, 12], "600 K": [0.011, 0.11, 1.1, 11], "900 K": [0.0096, 0.096, 0.95, 9.3]}, "conductivity_over_relaxation_time_by_axis_1e18_per_ohm_m_s": {"a": {"300 K": [0.0092, 0.092, 0.92, 8.9], "600 K": [0.0088, 0.088, 0.88, 8.7], "900 K": [0.0081, 0.081, 0.81, 8.0]}, "c": {"300 K": [0.018, 0.18, 1.8, 18], "600 K": [0.015, 0.15, 1.5, 15], "900 K": [0.012, 0.12, 1.2, 12]}}, "fermi_level_below_the_valence_band_top_eV": {"300 K": [-0.16, -0.1, -0.04, 0.03], "600 K": [-0.38, -0.26, -0.14, -0.01], "900 K": [-0.61, -0.43, -0.26, -0.07]}, "conductivity_mass_in_electron_masses": {"300 K": [2.3, 2.3, 2.3, 2.4], "600 K": [2.6, 2.6, 2.6, 2.6], "900 K": [2.9, 2.9, 3.0, 3.0]}, "seebeck_mass_in_electron_masses": {"300 K": [7.4, 7.4, 7.4, 7.1], "600 K": [6.6, 6.6, 6.5, 6.4], "900 K": [6.0, 6.0, 5.9, 5.8]}, "highest_power_factor_over_relaxation_time_1e10_W_per_m_K2_s": {"300 K": 33, "600 K": 58, "900 K": 69}, "doping_at_that_power_factor_per_cm3": {"300 K": 1e+21, "600 K": 1e+21, "900 K": 1e+21}, "seebeck_coefficient_at_that_power_factor_microvolt_per_K": {"300 K": 166, "600 K": 233, "900 K": 272}, "gap_of_these_bands_eV": 4.4}, "ground_state": {"method": "r²SCAN", "program": "dft", "energy_above_hull_meV_per_atom": 14, "magnetic_order": "none"}, "notes_on_the_results": {"notes": ["The bands have a gap of 4.40 eV, against a gap of 4.50 eV without spin–orbit coupling.", "Within 0.3 eV of their top, the valence bands have maxima at Γ (one valley, shared by 2 bands), at Γ (one valley, 0.06 eV lower), at the zone-boundary point k = (0, 0, 1) (one valley, 0.08 eV lower), at Γ (one valley, 0.13 eV lower) and further off at other points. Here k is in the reciprocal axes of the conventional cell. Valleys with a barrier of under 15 meV between them count as one.", "The highest power factor is sought among the dopings of 10¹⁷ to 10²¹ per cm³ that give the coefficient the carriers' own sign, and leave the Fermi level within 0.5 eV of the gap. At 300, 600 and 900 K it is still rising at one of those limits."]}, "run_times": {"this_property": ["r²SCAN+SOC single point with band energies, 3 runs (10 atoms, 75 k-points): from 11 s (bands at 40 k-points) to 17 s (bands at 21 k-points) on 16 vCPUs, summing to 43 s.", "BoltzTraP2, band interpolation and Boltzmann transport (10 atoms, 24 bands, 130 irreducible k-points): 9 s on 4 vCPUs (AMD EPYC).", "BoltzTraP2, band interpolation and search for valleys (10 atoms, 24 bands, 130 irreducible k-points): 4 s on 4 vCPUs (AMD EPYC).", "Together these used 12 vCPU-minutes."]}}